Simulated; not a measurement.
{"series": "A molecule parts over two of the surface's atoms (the etchant: HX; the proton's relay: none; the surface: GaN(0001), with three X for every four top Ga atoms; the site: 1; the cation's halogens: X₂; the atoms to which its halves are drawn: Ga and N)", "what_changes": "the halogen X", "about": "These values are gathered from the members' own records, and the series may have further members that aren't given here. A pair of members is compared in the methods that have both. The methods disagree on it if two put it in opposite orders, each by more than any stated margin, and it's otherwise too close to tell if one is within that margin. Signs are counted likewise. A percentage is null where the mean size is within the margin. Agreement between methods doesn't show that they're right.", "quantities": [{"quantity": "the adsorption energy, in eV", "methods_and_checks": ["Plane-wave PAW DFT on slabs in the DFT code, with no zero-point terms. A learned potential proposed the structures, r²SCAN+rVV10 converged them, and any other method is a single point on those. This sort of step hasn't been checked against measurements. Where 17 saddles from the same search were set against experiments, mostly for small molecules on silicon and metals, r²SCAN+rVV10's energy from the gas was off by 0.38 eV on average (70% of their mean size), and too low in 16. RPBE has no dispersion term, so can put a state that dispersion binds, as it does a large adsorbed molecule, far too high. The methods' agreement is therefore also counted without it."], "members": [{"member": "F", "note": "Its own record lists a doubt.", "r²SCAN+rVV10": -1.29, "HSE06-D3(BJ)": -1.1, "rev-vdW-DF2": -1.03, "RPBE": -0.53, "ωB97M-V": -1.16}, {"member": "Cl", "note": "Its own record lists a doubt. Its path starts after some of the surface's atoms have changed their bonds, whose barrier wasn't calculated. In its path's product the new halogen also bridges to a second cation, Ga94.", "r²SCAN+rVV10": -0.2, "HSE06-D3(BJ)": -0.22, "rev-vdW-DF2": -0.17, "RPBE": 0.05, "ωB97M-V": -0.19}], "agreement": {"margin": 0.03, "all methods but RPBE": {"on_each_member's_sign": {"agree": 2, "disagree": 0}, "on_each_pair's_order": {"agree": 1, "disagree": 0}}, "all methods": {"on_each_member's_sign": {"agree": 1, "disagree": 1}, "on_each_pair's_order": {"agree": 1, "disagree": 0}}, "HSE06-D3(BJ) against r²SCAN+rVV10": {"on_each_member's_sign": {"agree": 2, "disagree": 0}, "on_each_pair's_order": {"agree": 1, "disagree": 0}, "mean_difference": 0.085, "mean_absolute_difference_as_percent_of_the_mean_size": 14.1, "mean_absolute_difference_in_changes_between_members_as_percent_of_their_mean_size": 19.3}, "rev-vdW-DF2 against r²SCAN+rVV10": {"on_each_member's_sign": {"agree": 2, "disagree": 0}, "on_each_pair's_order": {"agree": 1, "disagree": 0}, "mean_difference": 0.145, "mean_absolute_difference_as_percent_of_the_mean_size": 19.5, "mean_absolute_difference_in_changes_between_members_as_percent_of_their_mean_size": 21.1}, "ωB97M-V against r²SCAN+rVV10": {"on_each_member's_sign": {"agree": 2, "disagree": 0}, "on_each_pair's_order": {"agree": 1, "disagree": 0}, "mean_difference": 0.07, "mean_absolute_difference_as_percent_of_the_mean_size": 9.4, "mean_absolute_difference_in_changes_between_members_as_percent_of_their_mean_size": 11.0}, "RPBE against r²SCAN+rVV10": {"on_each_member's_sign": {"agree": 1, "disagree": 1}, "on_each_pair's_order": {"agree": 1, "disagree": 0}, "mean_difference": 0.505, "mean_absolute_difference_as_percent_of_the_mean_size": 67.8, "mean_absolute_difference_in_changes_between_members_as_percent_of_their_mean_size": 46.8}}}]}